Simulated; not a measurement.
{"property": "capture of carriers at a defect's level", "host": "wurtzite AlN", "formula": "AlN", "space_group": "P6_3mc", "defect": "W on a site of Al", "symbol": "W_Al", "level": "(+1/0)", "series": ["Capture at the levels of W_Al in wurtzite AlN", "Capture at the (+1/0) level of W_Al in wurtzite AlN, alone and with a neighbouring defect", "Capture at the (+1/0) level of defects on a site of Al in wurtzite AlN", "Capture at the (+1/0) level of W on a cation's site, in several hosts"], "method": "Every value is calculated by DFT, and not measured, in our plane-wave PAW DFT code. Each is under its method's name: the screened hybrid HSE06; DD-r²SCAN, which is r²SCAN with a share of 1/ε∞ = 0.236 of unscreened exact exchange; the middle-range hybrid HISS; or plain r²SCAN, whose gap is too narrow. The cell has 160 sites, on r²SCAN's lattice, with one mean-value k-point and smooth cutoffs centred on 480 eV (HSE06 and HISS) and 510 eV (DD-r²SCAN and r²SCAN). Each charge's start came from a search of many sites, shapes and spins in r²SCAN and HSE06. HSE06 relaxed those starts. To find two states that a downhill path joins, one charge's structure is then given the other charge and relaxed. Each method relaxed both states at those spins, and followed each along the line through the minima, with closed shells kept unpolarised. Lower electronic states were searched for at both minima's structures, and not at the other points. The points take a looser SCF tolerance than the default, which moved a test's energy by under 0.2 meV. Where the carrier leaves its orbital on the defect, the difference of the two curves is extended as a straight line. Levels have Kumagai and Oba's correction (Phys. Rev. B 89, 195205), and count from that method's own band edges. The ions beyond the cell are added, as a second vibration that a point charge displaces, to the relaxation energies, Huang–Rhys factors, light, barriers and cross-sections. Cross-sections follow Alkauskas, Yan and Van de Walle (Phys. Rev. B 90, 075202), on each method's anharmonic curves. All take HSE06's electron–phonon coupling with the bands within 26 meV of the edge, uncorrected for the cell's charge, and a point charge's Sommerfeld factor at HSE06's harmonic mean mass. That analysis is by our own code. There is no spin–orbit coupling, dispersion term, vibrational entropy or narrowing of the gap by vibrations.", "lab_check": {"result": "This kind missed most of the marks that were set before it was compared with measurements. Only its levels passed. The figures are HSE06's, mostly for Si, Ge and GaN, and no gate oxide or silicon nitride was checked.", "levels": "Passed in HSE06 and DD-r²SCAN, and missed in the other two. 55 of 57 were found, and missed by 0.13 eV on average (10% of the gap), and by up to 0.67. DD-r²SCAN's missed by 0.13, HISS's by 0.18 and r²SCAN's by 0.28. Differences within a host missed by 0.14 eV, which is 90% of their mean size, though those over 0.2 eV had the right sign in 93% of pairs. The only three in oxides (Ga₂O₃ and ZnO) were all about 0.4 eV too shallow (34 to 71% of their depth). HSE06's gaps of GaN and AlN are 8% too narrow, and the other hybrids' 5 to 16% too wide. Oxides' gaps may be further off.", "relaxation_energies": "Missed. 20 were too large by 0.17 eV on average (53% of the measured mean), as an offset and not a factor, and the other hybrids' were larger still. In GaN about 0.07 eV of that comes from how the measured ones are defined. Changes within a host were good to 28%, and those over 0.1 eV had the right sign in 96% of pairs. Ten phonon energies were 37% too low, largely as they leave out the ions beyond the cell.", "light": "Missed. All 16 energies were too low, by 0.45 eV on average (17%; DD-r²SCAN's missed by 12% and HISS's by 11%) and by up to 1.3 in ZnO, though changes over 0.2 eV within a host all had the right sign. Ten widths in GaN were within 11% on average, but their order was unreliable.", "cross_sections": "Missed badly. 30 of 44 got a value. The 16 that release under three times their relaxation energy were off by a median factor of 10, and by up to 10⁵. The other 14 were off by a median factor of about 6,000, and by up to 10¹⁰ or more, nearly all too low, as were all 7 at attractive centres.", "barriers": "Missed. The cross-sections' own had a value for only 11, which missed by 0.02 eV on average, or as much as their size. Of the 16 classical barriers on the curves, 8 were under 0.1 eV, and the rest were 0.12 to 2.3 eV. So a high barrier or a small cross-section here doesn't show that the real capture is slow."}, "known_error": "A random sample, of 69 levels of 25 defects, was repeated in HSE06 in a cell about twice as large, at one k-point. In gaps over 2 eV the levels moved by 0.3% of the gap on average, the relaxation energies by 1.5% of their mean and the barriers by 5% of theirs. In narrower gaps those were 1.3%, 7% and 27%, the last mostly in a few cases. Cross-sections typically moved under twofold, but at worst by over 10⁵ (in Ge). By the later, fuller set of those repeats, about one in nine distances between the minima, and one in seven Huang–Rhys factors, moved by 10% or more. Searching 26 crossings in all coordinates changed their barriers by about 20% of their mean, and lowered 5 by over 0.1 eV. In a small cell, VASP's HSE06 repeated 172 sums of the two relaxation energies to 0.3% of their mean in the wider gaps, and to 0.5% in the narrower. In one more it ended in another electronic state, and was 55% higher. A barrier that rests on an extended curve is rough. Searching 47 defects again, with three times the random moves, found a state that was over 0.1 eV lower at 5 of their 154 stable charges (3%), all in oxides.", "definitions": "Q is the mass-weighted distance along the straight line from the higher charge's minimum (x = 0) to the lower's (x = 1). A charge's relaxation energy is its energy at the other's structure above its own minimum. Its phonon energy is from the cell's curvature along Q about that minimum, and its Huang–Rhys factor counts the phonons in its relaxation. A barrier on the curves is the least classical energy at which the two states meet, with the carrier at its band's edge. Tunnelling or a crossing off the line can make a real activation energy far lower, and a repulsive centre's field adds to it. Marcus's is (released − λ)²/4λ, for the mean relaxation energy λ, where the two are within twofold. A capture is inverted if it releases more than the final charge's relaxation energy. Light's energies are vertical ones, between the level and that band's edge. They're given where they lie in the gap and both charges keep the carrier on the defect, and don't show that it glows. A width is at half height, for a Gaussian. It takes one vibration along the line for all those in the cell, and so is narrower than they would give wherever soft and stiff ones both take part. A cross-section is for direct capture by many phonons alone, into one final structure, and is the coefficient over √(3kT/m), with the density-of-states mass. It leaves out capture through excited or hydrogen-like states, other vibrations, Auger capture and light, so a real one can be far larger. The carrier is taken to be in its band, though many oxides trap holes by themselves. A host's atom between the sites, with an empty site beside it, has sometimes just swung aside by about 1 Å, with its bonds whole. A small v is a vacancy.", "notes_with_values_in_HSE06_unless_they_name_another_method": ["Some of these results are doubtful; see the notes after them."], "band_gap_eV": {"HSE06": 5.59, "DD-r²SCAN": 6.65, "HISS": 6.62, "r²SCAN": 4.91}, "level_above_valence_band_eV": {"HSE06": 4.07, "DD-r²SCAN": 4.52, "HISS": 4.53, "r²SCAN": 3.52}, "distance_between_the_minima_u½Å": {"HSE06": 4.28, "DD-r²SCAN": 3.91, "HISS": 4.07, "r²SCAN": 4.05}, "longest_move_of_an_atom_Å": {"HSE06": 0.29, "DD-r²SCAN": 0.26, "HISS": 0.28, "r²SCAN": 0.27}, "part_of_each_relaxation_energy_from_ions_beyond_the_cell_eV": 0.2, "states": [{"charge": 1, "net_spin_μB": 2, "structure_in_HSE06": "One W lies on a 4-fold site of Al, with 5 N at 1.97 to 2.73 Å.", "relaxation_energy_eV": {"HSE06": 1.16, "DD-r²SCAN": 1.2, "HISS": 1.22, "r²SCAN": 1.15}, "phonon_energy_meV": {"HSE06": 24, "DD-r²SCAN": 26, "HISS": 25, "r²SCAN": 24}, "Huang_Rhys_factor": {"HSE06": 43.0, "DD-r²SCAN": 41.0, "HISS": 42.0, "r²SCAN": 41.0}}, {"charge": 0, "net_spin_μB": 3, "structure_in_HSE06": "One W lies on a 4-fold site of Al, with 4 N at 2.00 to 2.18 Å.", "relaxation_energy_eV": {"HSE06": 0.78, "DD-r²SCAN": 0.86, "HISS": 0.86, "r²SCAN": 0.81}, "phonon_energy_meV": {"HSE06": 21, "DD-r²SCAN": 23, "HISS": 22, "r²SCAN": 22}, "Huang_Rhys_factor": {"HSE06": 30.0, "DD-r²SCAN": 31.0, "HISS": 32.0, "r²SCAN": 30.0}}], "electron_capture": {"reaction": "W_Al(+1) + e⁻ → W_Al(0)", "centre": "attractive", "energy_released_eV": {"HSE06": 1.53, "DD-r²SCAN": 2.13, "HISS": 2.09, "r²SCAN": 1.39}, "barrier_rests_on_an_extended_curve_in": "DD-r²SCAN, HISS and r²SCAN", "barrier_on_the_curves_eV": {"HSE06": "not found, as the level stops moving", "HISS": "0.4 to 0.6, by where the extension begins"}, "Marcus's_barrier_eV": {"HSE06": 0.08, "DD-r²SCAN": 0.29, "HISS": 0.26, "r²SCAN": 0.04}, "emitted_light_eV": {"HSE06": 0.74, "DD-r²SCAN": 1.27, "HISS": 1.23, "r²SCAN": 0.58}, "its_width_at_0_K_eV": {"HSE06": 0.39}, "absorbed_light_that_frees_the_carrier_eV": {"HSE06": 2.69, "DD-r²SCAN": 3.33, "HISS": 3.31, "r²SCAN": 2.54}, "doubts_on_the_cross_section": "An attractive centre often captures much faster through its hydrogen-like states.", "direct_multiphonon_cross_section_at_300_K_cm²": {"DD-r²SCAN": 2.9e-18, "r²SCAN": 8.7e-15}, "in_HSE06": {"coupling_eV_per_u½Å": 0.02, "coupling_taken_at": "W_Al(0)", "Sommerfeld_factor_at_300_K": 11.0}}, "hole_capture": {"reaction": "W_Al(0) + h⁺ → W_Al(+1)", "centre": "neutral", "energy_released_eV": {"HSE06": 4.07, "DD-r²SCAN": 4.52, "HISS": 4.53, "r²SCAN": 3.52}, "barrier_rests_on_an_extended_curve_in": "HSE06, DD-r²SCAN, HISS and r²SCAN", "barrier_on_the_curves_eV": {"HSE06": "over 2.5", "DD-r²SCAN": "over 2.5", "HISS": "over 2.5"}, "Marcus's_barrier_eV": {"HSE06": 2.45, "DD-r²SCAN": "over 2.5", "HISS": "over 2.5", "r²SCAN": 1.65}, "emitted_light_eV": {"HSE06": 2.9, "DD-r²SCAN": 3.32, "HISS": 3.31, "r²SCAN": 2.37}, "its_width_at_0_K_eV": {"HSE06": 0.48, "DD-r²SCAN": 0.5, "HISS": 0.49, "r²SCAN": 0.48}, "absorbed_light_that_frees_the_carrier_eV": {"HSE06": 4.85, "DD-r²SCAN": 5.38, "HISS": 5.39, "r²SCAN": 4.33}, "doubts_on_the_cross_section": "In HSE06 the capture releases over three times its relaxation energy, where one vibration gives far too little, and other routes usually take over. The coupling along the line is very weak, as it is where symmetry forbids it, so other vibrations, or a band just past the edge, may carry the capture.", "direct_multiphonon_cross_section_at_300_K_cm²": {"HSE06": "under 1e-24", "DD-r²SCAN": "under 1e-24", "HISS": "under 1e-24", "r²SCAN": "under 1e-24"}, "in_HSE06": {"coupling_eV_per_u½Å": 0.0011, "coupling_taken_at": "W_Al(+1)", "Sommerfeld_factor_at_300_K": 1.0}}, "agreement_between_methods": {"the_level_lies": {"in the gap's upper half": "HSE06, DD-r²SCAN, HISS and r²SCAN"}, "the_lower_barrier_on_the_curves_is": {"the electron's": "DD-r²SCAN and r²SCAN"}, "the_electron's_capture_is": {"inverted": "HSE06, DD-r²SCAN, HISS and r²SCAN"}, "the_hole's_capture_is": {"inverted": "HSE06, DD-r²SCAN, HISS and r²SCAN"}, "range_of_λ_among_the_hybrids_as_percent_of_its_mean": 7}, "atoms_in_HSE06": {"orbital_that_takes_the_carrier": "By Löwdin's projections at x = 0.5 and one k-point, which can make like atoms differ, it has 48% on W1 (mostly d), 11% on N1 (mostly p), 6% on Al2 (mostly p) and 6% on Al1 (mostly p), and 2% on the half of the atoms that is furthest from the defect.", "bonds_and_near_distances_that_change_most_Å_from_+1_to_0": ["N5–W1 2.729 → 3.046", "N1–W1 1.968 → 2.182", "N4–W1 2.084 → 2.020", "N5–Al3 1.991 → 1.931", "N6–Al1 1.865 → 1.911", "N7–Al2 1.866 → 1.912"], "columns": "atom | place at x = 0, in Å from the defect's middle | move to x = 1, in Å | moments at x = 0 and 1, in μB | Bader charges likewise", "nearest_atoms": ["W1 | 0.00 0.00 0.00 | -0.16 0.10 0.22 | 1.41 1.91 | 2.00 1.58", "N1 | 1.67 -0.97 -0.39 | -0.02 0.01 0.00 | 0.07 0.12 | -2.17 -2.31", "N2 | -1.67 -0.97 -0.39 | 0.00 -0.06 -0.07 | 0.07 0.11 | -2.18 -2.23", "N3 | 0.00 1.93 -0.39 | 0.05 0.03 -0.07 | 0.07 0.10 | -2.18 -2.23", "N4 | 0.00 0.00 2.08 | 0.03 -0.02 0.14 | 0.08 0.09 | -2.22 -2.23", "N5 | 0.00 0.00 -2.73 | 0.00 0.00 -0.09 | 0.01 0.00 | -2.45 -2.47", "Al1 | -3.17 0.01 0.25 | 0.09 0.01 -0.01 | 0.02 0.10 | 2.48 2.48", "Al2 | -1.59 2.75 0.25 | 0.03 -0.09 -0.01 | 0.02 0.10 | 2.48 2.48", "Al3 | 0.00 0.00 -4.72 | 0.01 -0.01 -0.03 | 0.00 0.00 | 2.48 2.48", "N6 | -4.68 -0.91 -0.36 | 0.03 0.01 0.00 | 0.00 0.01 | -2.48 -2.48", "N7 | -1.56 4.51 -0.36 | 0.01 -0.03 0.00 | 0.00 0.01 | -2.48 -2.48"]}, "curves_in_HSE06": {"columns": "x | Q in u½Å | the cell's energy in eV above its own minimum, of W_Al(+1) | of W_Al(0). Brackets mark a point that the curve leaves out, as one charge's electrons are changing their state there or before it, and a dash one that wasn't obtained.", "points": ["-1.27 | -5.43 | 2.612 | –", "-0.96 | -4.11 | 1.419 | –", "-0.66 | -2.82 | 0.625 | –", "-0.36 | -1.53 | 0.172 | (0.990)", "0.00 | 0.00 | 0.000 | 0.584", "0.25 | 1.07 | 0.071 | 0.371", "0.50 | 2.14 | 0.264 | 0.186", "0.75 | 3.21 | 0.563 | 0.052", "1.00 | 4.28 | 0.965 | 0.000", "1.42 | 6.08 | 1.879 | 0.191", "1.73 | 7.41 | (2.722) | 0.622", "2.07 | 8.86 | (3.807) | 1.410", "2.42 | 10.37 | – | 2.602"]}, "host_crystal": {"primitive_cell_Å": ["3.1071 0.0000 0.0000", "-1.5536 2.6908 0.0000", "0.0000 0.0000 4.9789"], "supercell_matrix": [[-4, 0, 0], [1, -2, 2], [2, 5, 0]], "nearest_image_Å": 12.4, "means_over_directions_in_r²SCAN": {"optical_permittivity": 4.24, "static_permittivity": 8.23, "mean_longitudinal_optical_phonon_meV": 113}, "masses_of_one_band_and_valley_in_HSE06": {"electron": {"density_of_states": 0.3, "harmonic_mean": 0.3}, "hole": {"density_of_states": 1.6, "harmonic_mean": 0.64}}}, "notes_on_the_results": {"notes_with_values_in_HSE06_unless_they_name_another_method": ["In the search for starts W_Al(0) had another spin within 0.1 eV, so its spin is undecided.", "In HSE06 the level stops moving along the line before it reaches the conduction band. An excited state, which an extended curve may follow, or other motions could still take it there, so this doesn't show that electrons are captured slowly.", "In DD-r²SCAN, HISS and r²SCAN the carrier changes its orbital on the defect between the minima. The curves keep to one orbital, so barriers beyond that change are less sure."]}, "run_times": ["HSE06 relaxation and search for lower electronic states in our DFT code, 3 runs (160 atoms): 18 to 22 s each on one H100.", "HSE06 in our DFT code: both charges' relaxations, the points of both curves, and the searches for lower electronic states (160 atoms): 160 s on one H100.", "HSE06 relaxation of the perfect supercell, and band edges in the primitive cell, in our DFT code (160 atoms): 16 s on one H200.", "HSE06 electron–phonon couplings with the band edges in our DFT code (160 atoms): 105 s on one H100.", "DD-r²SCAN in our DFT code: both charges' relaxations, the points of both curves, and the searches for lower electronic states (160 atoms): 210 s on one H100.", "DD-r²SCAN relaxation of the perfect supercell, and band edges in the primitive cell, in our DFT code (160 atoms): 17 s on one H200.", "HISS in our DFT code: both charges' relaxations, the points of both curves, and the searches for lower electronic states (160 atoms): 202 s on one H100.", "HISS relaxation of the perfect supercell, and band edges in the primitive cell, in our DFT code (160 atoms): 34 s on one H200.", "r²SCAN in our DFT code: both charges' relaxations, the points of both curves, and the searches for lower electronic states (160 atoms): 730 s on 32 vCPUs (AMD EPYC 9755).", "r²SCAN relaxation of the perfect supercell, and band edges in the primitive cell, in our DFT code (160 atoms): 12 s on one H200."]}